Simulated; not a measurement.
{"material": "amorphous Al₀.₈Hf₀.₂O₁.₆ on GaN", "family": "amorphous insulators on GaN and silicon carbide", "design": {"channel": "GaN", "host": "Al", "guest": "Hf", "share": 0.2, "nitrogen": 0}, "what": "one periodic stack of amorphous Al₀.₈Hf₀.₂O₁.₆ and GaN(0001), with two interfaces", "formula": "Al36Ga120Hf9H18N120O81", "method": "Quenched from the melt with the learned potential PET-MAD, and partly relaxed in r²SCAN with the channel's inner planes held. The barriers use this stack's line-up, HSE06 edges for the channel, and dielectric-dependent PBE0 edges for the vibrating glass. The channel is two mirrored halves, whose backs are capped with hydrogen and face each other across a gap.", "check_against_measurements": {"summary": "Barriers for holes were compared with 18 photoemission values from three groups, mostly of simple oxides on GaN. A change of insulator within one group's values was 0.63 eV off, against 1.03 eV for predicting no change, but among the metal oxides alone it was hardly better than predicting no change. Barriers for electrons failed the same check (1.6 eV off, no better than no change), and oxynitrides, the interface's own dipole and the other properties are unchecked.", "properties": {"barrier for holes": {"bar": "missed, with an error in a change of 0.63 eV, where 0.5 was allowed and predicting no change gives 1.03", "least_change_taken_as_resolved": "0.65 eV"}}, "failed": {"barrier for electrons": "an error in a change of 1.63 eV, against a bar of 0.50 and 1.60 for predicting no change"}}, "known_limit": "Against 12 measured cases on GaN and SiC, ten of this method's conduction edges were within about 0.8 eV, as often high as low. MgO's was about 3 eV too low, and that of an oxide of Al and Ti 1.5 eV too high. So a change in the barrier for electrons between insulators was no better than predicting none.", "caveats": ["By our own rule, a cell is partly crystallised if its cations' strongest Bragg peak is over half a perfect crystal's. Glassy ones have 0.15 to 0.4 of it, and some lie between.", "The hybrid's gaps of these glasses can miss those of real films by about 2 eV either way. Silica's is 9.9 eV against a measured 8.9 (Afanas'ev and Stesmans, 2000), and MgO's barriers on GaN are 2.3 eV for holes and 0.1 for electrons, against a measured 1.2 and 2.8 (Supardan and colleagues, 2019)."], "against_photoemission": "This very pair wasn't compared. In the check's Al₂O₃ on GaN, the insulator's conduction edge over the channel's valence edge is 0.13 eV above the median of 3 series of measurements (whose values span 0.8 eV), and the barrier for holes is within 0.1 eV of the median of 2 series of measurements (whose values span 0.8 eV). This design may miss by another amount.", "quench_ps": 13.8, "partly_crystallised": false, "strongest_bragg_peak_of_the_cations": 0.219, "barriers_ev": {"electrons": 2.168, "holes": 1.753}, "r2scan_gap_at_one_k_point_ev": 2.015, "largest_force_left_ev_angstrom": 0.038, "structure_from_learned_potential": {"lattice_angstrom": [[9.567, 5.524, 0.0], [-9.567, 5.524, 0.0], [0.0, 0.0, 45.414]], "sites_fractional": [["Ga", 0.9935, 0.4946, 0.6149], ["Ga", 0.159, 0.8281, 0.6176], ["Ga", 0.9929, 0.0005, 0.6194], ["Ga", 0.159, 0.3305, 0.6143], ["Ga", 0.3328, 0.6622, 0.6146], ["Ga", 0.3189, 0.1628, 0.6203], ["Ga", 0.5019, 0.4974, 0.6171], ["Ga", 0.6629, 0.8324, 0.6154], ["Ga", 0.4902, 0.9948, 0.6196], ["Ga", 0.6604, 0.3281, 0.6171], ["Ga", 0.8337, 0.6642, 0.6186], ["Ga", 0.8256, 0.1625, 0.6174], ["N", 0.1639, 0.6617, 0.603], ["N", 0.3257, 0.9984, 0.6051], ["N", 0.1564, 0.1621, 0.6027], ["N", 0.3343, 0.4964, 0.6028], ["N", 0.496, 0.8333, 0.6028], ["N", 0.492, 0.3267, 0.6046], ["N", 0.6681, 0.6664, 0.6036], ["N", 0.8281, 0.9989, 0.6032], ["N", 0.6569, 0.1597, 0.6042], ["N", 0.8273, 0.4967, 0.6027], ["N", 0.9954, 0.8337, 0.6047], ["N", 0.9902, 0.3274, 0.602], ["Ga", 0.1664, 0.6664, 0.56], ["Ga", 0.3327, 0.0004, 0.5616], ["Ga", 0.1655, 0.1651, 0.5604], ["Ga", 0.3341, 0.4995, 0.5599], ["Ga", 0.5, 0.8345, 0.5601], ["Ga", 0.4983, 0.3318, 0.5611], ["Ga", 0.6674, 0.6666, 0.5605], ["Ga", 0.8338, 0.0006, 0.5605], ["Ga", 0.6652, 0.1654, 0.5609], ["Ga", 0.8322, 0.4998, 0.5602], ["Ga", 0.9993, 0.8338, 0.5612], ["Ga", 0.9983, 0.3322, 0.5597], ["N", 0.0, 0.5, 0.5465], ["N", 0.1667, 0.8333, 0.5465], ["N", 0.0, 0.0, 0.5465], ["N", 0.1667, 0.3333, 0.5465], ["N", 0.3333, 0.6667, 0.5465], ["N", 0.3333, 0.1667, 0.5465], ["N", 0.5, 0.5, 0.5465], ["N", 0.6667, 0.8333, 0.5465], ["N", 0.5, 0.0, 0.5465], ["N", 0.6667, 0.3333, 0.5465], ["N", 0.8333, 0.6667, 0.5465], ["N", 0.8333, 0.1667, 0.5465], ["Ga", 0.0, 0.5, 0.5034], ["Ga", 0.1667, 0.8333, 0.5034], ["Ga", 0.0, 0.0, 0.5034], ["Ga", 0.1667, 0.3333, 0.5034], ["Ga", 0.3333, 0.6667, 0.5034], ["Ga", 0.3333, 0.1667, 0.5034], ["Ga", 0.5, 0.5, 0.5034], ["Ga", 0.6667, 0.8333, 0.5034], ["Ga", 0.5, 0.0, 0.5034], ["Ga", 0.6667, 0.3333, 0.5034], ["Ga", 0.8333, 0.6667, 0.5034], ["Ga", 0.8333, 0.1667, 0.5034], ["N", 0.1667, 0.6667, 0.4893], ["N", 0.3333, 1.0, 0.4893], ["N", 0.1667, 0.1667, 0.4893], ["N", 0.3333, 0.5, 0.4893], ["N", 0.5, 0.8333, 0.4893], ["N", 0.5, 0.3333, 0.4893], ["N", 0.6667, 0.6667, 0.4893], ["N", 0.8333, 1.0, 0.4893], ["N", 0.6667, 0.1667, 0.4893], ["N", 0.8333, 0.5, 0.4893], ["N", 0.0, 0.8333, 0.4893], ["N", 1.0, 0.3333, 0.4893], ["Ga", 0.1667, 0.6667, 0.4463], ["Ga", 0.3333, 1.0, 0.4463], ["Ga", 0.1667, 0.1667, 0.4463], ["Ga", 0.3333, 0.5, 0.4463], ["Ga", 0.5, 0.8333, 0.4463], ["Ga", 0.5, 0.3333, 0.4463], ["Ga", 0.6667, 0.6667, 0.4463], ["Ga", 0.8333, 1.0, 0.4463], ["Ga", 0.6667, 0.1667, 0.4463], ["Ga", 0.8333, 0.5, 0.4463], ["Ga", 0.0, 0.8333, 0.4463], ["Ga", 1.0, 0.3333, 0.4463], ["N", 0.0, 0.5, 0.4322], ["N", 0.1667, 0.8333, 0.4322], ["N", 0.0, 0.0, 0.4322], ["N", 0.1667, 0.3333, 0.4322], ["N", 0.3333, 0.6667, 0.4322], ["N", 0.3333, 0.1667, 0.4322], ["N", 0.5, 0.5, 0.4322], ["N", 0.6667, 0.8333, 0.4322], ["N", 0.5, 0.0, 0.4322], ["N", 0.6667, 0.3333, 0.4322], ["N", 0.8333, 0.6667, 0.4322], ["N", 0.8333, 0.1667, 0.4322], ["Ga", 0.0, 0.5, 0.3891], ["Ga", 0.1667, 0.8333, 0.3891], ["Ga", 0.0, 0.0, 0.3891], ["Ga", 0.1667, 0.3333, 0.3891], ["Ga", 0.3333, 0.6667, 0.3891], ["Ga", 0.3333, 0.1667, 0.3891], ["Ga", 0.5, 0.5, 0.3891], ["Ga", 0.6667, 0.8333, 0.3891], ["Ga", 0.5, 0.0, 0.3891], ["Ga", 0.6667, 0.3333, 0.3891], ["Ga", 0.8333, 0.6667, 0.3891], ["Ga", 0.8333, 0.1667, 0.3891], ["N", 0.1667, 0.6667, 0.375], ["N", 0.3333, 1.0, 0.375], ["N", 0.1667, 0.1667, 0.375], ["N", 0.3333, 0.5, 0.375], ["N", 0.5, 0.8333, 0.375], ["N", 0.5, 0.3333, 0.375], ["N", 0.6667, 0.6667, 0.375], ["N", 0.8333, 1.0, 0.375], ["N", 0.6667, 0.1667, 0.375], ["N", 0.8333, 0.5, 0.375], ["N", 0.0, 0.8333, 0.375], ["N", 1.0, 0.3333, 0.375], ["H", 0.3333, 1.0, 0.3525], ["H", 0.1667, 0.1667, 0.3525], ["H", 0.3333, 0.5, 0.3525], ["H", 0.5, 0.8333, 0.3525], ["H", 0.6667, 0.6667, 0.3525], ["H", 0.6667, 0.1667, 0.3525], ["H", 0.8333, 0.5, 0.3525], ["H", 0.0, 0.8333, 0.3525], ["H", 1.0, 0.3333, 0.3525], ["Ga", 0.9996, 0.5003, 0.0009], ["Ga", 0.1657, 0.8392, 0.9977], ["Ga", 0.0047, 0.0043, 0.9999], ["Ga", 0.1676, 0.3349, 0.999], ["Ga", 0.3315, 0.6675, 0.9972], ["Ga", 0.3412, 0.1695, 0.9986], ["Ga", 0.5051, 0.5019, 0.9983], ["Ga", 0.6667, 0.8347, 0.0018], ["Ga", 0.5004, 0.9978, 0.0011], ["Ga", 0.6677, 0.3331, 0.0003], ["Ga", 0.8343, 0.6668, 0.0006], ["Ga", 0.8336, 0.168, 0.002], ["N", 0.1672, 0.6718, 0.0123], ["N", 0.3329, 0.9992, 0.0136], ["N", 0.1752, 0.1722, 0.0135], ["N", 0.3355, 0.5024, 0.0119], ["N", 0.4969, 0.8294, 0.0143], ["N", 0.5028, 0.3356, 0.0138], ["N", 0.6689, 0.6689, 0.0145], ["N", 0.8344, 0.0006, 0.0144], ["N", 0.6657, 0.1652, 0.0151], ["N", 0.8329, 0.5001, 0.0144], ["N", 0.0008, 0.8355, 0.0139], ["N", 0.0028, 0.3349, 0.0152], ["Ga", 0.1675, 0.6682, 0.0562], ["Ga", 0.3326, 0.9997, 0.0567], ["Ga", 0.1685, 0.1681, 0.0566], ["Ga", 0.3339, 0.5005, 0.0559], ["Ga", 0.499, 0.8323, 0.0572], ["Ga", 0.5, 0.3336, 0.0567], ["Ga", 0.6668, 0.6665, 0.0571], ["Ga", 0.8338, 0.0, 0.0573], ["Ga", 0.6665, 0.1665, 0.0576], ["Ga", 0.8332, 0.4998, 0.0572], ["Ga", 0.0006, 0.8338, 0.0569], ["Ga", 0.001, 0.3337, 0.0575], ["N", 0.0, 0.5, 0.0713], ["N", 0.1667, 0.8333, 0.0713], ["N", 0.0, 0.0, 0.0713], ["N", 0.1667, 0.3333, 0.0713], ["N", 0.3333, 0.6667, 0.0713], ["N", 0.3333, 0.1667, 0.0713], ["N", 0.5, 0.5, 0.0713], ["N", 0.6667, 0.8333, 0.0713], ["N", 0.5, 0.0, 0.0713], ["N", 0.6667, 0.3333, 0.0713], ["N", 0.8333, 0.6667, 0.0713], ["N", 0.8333, 0.1667, 0.0713], ["Ga", 0.0, 0.5, 0.1144], ["Ga", 0.1667, 0.8333, 0.1144], ["Ga", 0.0, 0.0, 0.1144], ["Ga", 0.1667, 0.3333, 0.1144], ["Ga", 0.3333, 0.6667, 0.1144], ["Ga", 0.3333, 0.1667, 0.1144], ["Ga", 0.5, 0.5, 0.1144], ["Ga", 0.6667, 0.8333, 0.1144], ["Ga", 0.5, 0.0, 0.1144], ["Ga", 0.6667, 0.3333, 0.1144], ["Ga", 0.8333, 0.6667, 0.1144], ["Ga", 0.8333, 0.1667, 0.1144], ["N", 0.1667, 0.6667, 0.1285], ["N", 0.3333, 1.0, 0.1285], ["N", 0.1667, 0.1667, 0.1285], ["N", 0.3333, 0.5, 0.1285], ["N", 0.5, 0.8333, 0.1285], ["N", 0.5, 0.3333, 0.1285], ["N", 0.6667, 0.6667, 0.1285], ["N", 0.8333, 1.0, 0.1285], ["N", 0.6667, 0.1667, 0.1285], ["N", 0.8333, 0.5, 0.1285], ["N", 0.0, 0.8333, 0.1285], ["N", 1.0, 0.3333, 0.1285], ["Ga", 0.1667, 0.6667, 0.1716], ["Ga", 0.3333, 1.0, 0.1716], ["Ga", 0.1667, 0.1667, 0.1716], ["Ga", 0.3333, 0.5, 0.1716], ["Ga", 0.5, 0.8333, 0.1716], ["Ga", 0.5, 0.3333, 0.1716], ["Ga", 0.6667, 0.6667, 0.1716], ["Ga", 0.8333, 1.0, 0.1716], ["Ga", 0.6667, 0.1667, 0.1716], ["Ga", 0.8333, 0.5, 0.1716], ["Ga", 0.0, 0.8333, 0.1716], ["Ga", 1.0, 0.3333, 0.1716], ["N", 0.0, 0.5, 0.1857], ["N", 0.1667, 0.8333, 0.1857], ["N", 0.0, 0.0, 0.1857], ["N", 0.1667, 0.3333, 0.1857], ["N", 0.3333, 0.6667, 0.1857], ["N", 0.3333, 0.1667, 0.1857], ["N", 0.5, 0.5, 0.1857], ["N", 0.6667, 0.8333, 0.1857], ["N", 0.5, 0.0, 0.1857], ["N", 0.6667, 0.3333, 0.1857], ["N", 0.8333, 0.6667, 0.1857], ["N", 0.8333, 0.1667, 0.1857], ["Ga", 0.0, 0.5, 0.2288], ["Ga", 0.1667, 0.8333, 0.2288], ["Ga", 0.0, 0.0, 0.2288], ["Ga", 0.1667, 0.3333, 0.2288], ["Ga", 0.3333, 0.6667, 0.2288], ["Ga", 0.3333, 0.1667, 0.2288], ["Ga", 0.5, 0.5, 0.2288], ["Ga", 0.6667, 0.8333, 0.2288], ["Ga", 0.5, 0.0, 0.2288], ["Ga", 0.6667, 0.3333, 0.2288], ["Ga", 0.8333, 0.6667, 0.2288], ["Ga", 0.8333, 0.1667, 0.2288], ["N", 0.1667, 0.6667, 0.2428], ["N", 0.3333, 1.0, 0.2428], ["N", 0.1667, 0.1667, 0.2428], ["N", 0.3333, 0.5, 0.2428], ["N", 0.5, 0.8333, 0.2428], ["N", 0.5, 0.3333, 0.2428], ["N", 0.6667, 0.6667, 0.2428], ["N", 0.8333, 1.0, 0.2428], ["N", 0.6667, 0.1667, 0.2428], ["N", 0.8333, 0.5, 0.2428], ["N", 0.0, 0.8333, 0.2428], ["N", 1.0, 0.3333, 0.2428], ["H", 0.3333, 1.0, 0.2653], ["H", 0.1667, 0.1667, 0.2653], ["H", 0.3333, 0.5, 0.2653], ["H", 0.5, 0.8333, 0.2653], ["H", 0.6667, 0.6667, 0.2653], ["H", 0.6667, 0.1667, 0.2653], ["H", 0.8333, 0.5, 0.2653], ["H", 0.0, 0.8333, 0.2653], ["H", 1.0, 0.3333, 0.2653], ["Al", 0.9945, 0.1675, 0.9463], ["Al", 0.1163, 0.4551, 0.8283], ["O", 0.1477, 0.338, 0.7532], ["O", 0.2922, 0.1603, 0.7507], ["O", 0.0768, 0.0291, 0.8521], ["O", 0.0028, 0.375, 0.7983], ["O", 0.2782, 0.9395, 0.8639], ["O", 0.3824, 0.3154, 0.7019], ["O", 0.6409, 0.8229, 0.9601], ["O", 0.5633, 0.9301, 0.9087], ["Al", 0.0098, 0.8703, 0.8282], ["Al", 0.5409, 0.1451, 0.9405], ["O", 0.6105, 0.8159, 0.811], ["Al", 0.8355, 0.3214, 0.9425], ["O", 0.3876, 0.5719, 0.8534], ["O", 0.5831, 0.0281, 0.8585], ["Al", 0.4952, 0.828, 0.9417], ["O", 0.3238, 0.6731, 0.9552], ["O", 0.6738, 0.3347, 0.6578], ["O", 0.5064, 0.9847, 0.9604], ["O", 0.9791, 0.4694, 0.6558], ["Al", 0.7366, 0.8045, 0.7888], ["O", 0.84, 0.6761, 0.9598], ["O", 0.8034, 0.1149, 0.8081], ["O", 0.1649, 0.6237, 0.7564], ["O", 0.9785, 0.689, 0.7203], ["O", 0.2622, 0.5312, 0.8037], ["Al", 0.832, 0.3195, 0.676], ["O", 0.4697, 0.124, 0.7175], ["O", 0.1446, 0.0268, 0.9055], ["O", 0.1424, 0.3378, 0.9574], ["Al", 0.5113, 0.6691, 0.6712], ["O", 0.9711, 0.3261, 0.6998], ["O", 0.1621, 0.962, 0.7062], ["O", 0.3877, 0.8067, 0.8141], ["O", 0.7997, 0.1487, 0.6587], ["O", 0.3103, 0.9281, 0.7626], ["Al", 0.2523, 0.0273, 0.9354], ["O", 0.6898, 0.8555, 0.7543], ["O", 0.1364, 0.3327, 0.8513], ["Hf", 0.9631, 0.1283, 0.8348], ["Al", 0.3713, 0.6264, 0.8888], ["O", 0.9719, 0.3649, 0.9161], ["O", 0.8789, 0.1475, 0.749], ["O", 0.1401, 0.7767, 0.6568], ["O", 0.831, 0.8844, 0.706], ["Al", 0.982, 0.7667, 0.9354], ["O", 0.1452, 0.6241, 0.6937], ["O", 0.8531, 0.1834, 0.9613], ["Al", 0.438, 0.6642, 0.8187], ["O", 0.6824, 0.5672, 0.712], ["O", 0.3561, 0.6676, 0.6564], ["O", 0.3263, 0.7582, 0.8833], ["Al", 0.5009, 0.0062, 0.6976], ["O", 0.8948, 0.2379, 0.8625], ["O", 0.6624, 0.0102, 0.7054], ["Hf", 0.6685, 0.6851, 0.9368], ["O", 0.898, 0.904, 0.8061], ["Al", 0.3133, 0.1344, 0.7126], ["Al", 0.2643, 0.2797, 0.7718], ["Al", 0.4075, 0.4746, 0.7186], ["O", 0.3543, 0.2472, 0.8615], ["O", 0.6969, 0.2048, 0.9156], ["Al", 0.2327, 0.2826, 0.6789], ["O", 0.8684, 0.8099, 0.9135], ["O", 0.45, 0.0641, 0.807], ["O", 0.1445, 0.8715, 0.9563], ["Al", 0.9873, 0.6277, 0.6806], ["Hf", 0.5872, 0.9913, 0.8161], ["O", 0.4157, 0.2978, 0.796], ["Al", 0.846, 0.2434, 0.7783], ["Hf", 0.8039, 0.5103, 0.7404], ["O", 0.6778, 0.3041, 0.9605], ["O", 0.5434, 0.5315, 0.658], ["O", 0.151, 0.3474, 0.6539], ["O", 0.5098, 0.5454, 0.811], ["O", 0.5478, 0.5201, 0.9592], ["Al", 0.2894, 0.7744, 0.6729], ["Al", 0.015, 0.9748, 0.6946], ["O", 0.8572, 0.3836, 0.7571], ["Al", 0.2956, 0.8911, 0.8015], ["Al", 0.9564, 0.966, 0.8919], ["Al", 0.7053, 0.0148, 0.7436], ["O", 0.8454, 0.635, 0.6593], ["O", 0.0479, 0.6914, 0.9111], ["Al", 0.7783, 0.98, 0.677], ["O", 0.4452, 0.9561, 0.6598], ["O", 0.7129, 0.6491, 0.7663], ["Al", 0.0506, 0.3848, 0.8819], ["O", 0.835, 0.9787, 0.8642], ["O", 0.0245, 0.0403, 0.9609], ["Hf", 0.3368, 0.3651, 0.8331], ["O", 0.9294, 0.0967, 0.9111], ["O", 0.165, 0.2312, 0.8056], ["O", 0.6135, 0.372, 0.7607], ["O", 0.1271, 0.8392, 0.8092], ["Al", 0.2407, 0.0745, 0.8712], ["O", 0.3791, 0.1565, 0.9587], ["O", 0.4088, 0.4563, 0.7562], ["O", 0.2649, 0.1623, 0.6581], ["Al", 0.4301, 0.9442, 0.8851], ["Al", 0.6948, 0.7295, 0.7279], ["Hf", 0.751, 0.0862, 0.8907], ["Al", 0.1231, 0.4591, 0.6807], ["Al", 0.1378, 0.4854, 0.9394], ["O", 0.9673, 0.7552, 0.8573], ["Al", 0.5458, 0.4734, 0.7796], ["O", 0.4008, 0.0495, 0.9128], ["O", 0.089, 0.1575, 0.7038], ["O", 0.9435, 0.9885, 0.659], ["Hf", 0.4668, 0.1584, 0.7675], ["Hf", 0.1866, 0.7794, 0.7337], ["O", 0.3596, 0.8426, 0.7081], ["Al", 0.6893, 0.4947, 0.6769], ["O", 0.8171, 0.4489, 0.6986], ["O", 0.5172, 0.6774, 0.9117], ["O", 0.6473, 0.8312, 0.657], ["O", 0.0723, 0.5302, 0.8567], ["Al", 0.023, 0.2441, 0.726], ["O", 0.6344, 0.0945, 0.7677], ["O", 0.5212, 0.6604, 0.7095], ["O", 0.2585, 0.4472, 0.6993], ["Al", 0.1458, 0.4757, 0.7726], ["O", 0.9931, 0.4847, 0.9606], ["O", 0.214, 0.4916, 0.9036], ["Hf", 0.1178, 0.7259, 0.8719]]}, "structure_after_r2scan": {"lattice_angstrom": [[9.567, 5.524, 0.0], [-9.567, 5.524, 0.0], [0.0, 0.0, 45.414]], "sites_fractional": [["Ga", 0.9966, 0.4968, 0.6155], ["Ga", 0.1623, 0.8304, 0.618], ["Ga", 0.9958, 0.0023, 0.6196], ["Ga", 0.162, 0.3323, 0.615], ["Ga", 0.3357, 0.6641, 0.615], ["Ga", 0.3222, 0.1653, 0.6206], ["Ga", 0.5048, 0.4998, 0.6178], ["Ga", 0.6661, 0.8347, 0.6159], ["Ga", 0.4935, 0.9972, 0.6196], ["Ga", 0.6634, 0.3302, 0.6178], ["Ga", 0.8364, 0.6656, 0.6192], ["Ga", 0.8287, 0.1647, 0.6179], ["N", 0.1669, 0.6638, 0.6032], ["N", 0.3285, 0.0004, 0.6052], ["N", 0.1591, 0.1641, 0.603], ["N", 0.3372, 0.4985, 0.6031], ["N", 0.499, 0.8351, 0.603], ["N", 0.4954, 0.3293, 0.6049], ["N", 0.6709, 0.6685, 0.6039], ["N", 0.8309, 0.001, 0.6035], ["N", 0.6603, 0.162, 0.6044], ["N", 0.8306, 0.4987, 0.603], ["N", 0.9981, 0.835, 0.605], ["N", 0.9933, 0.3296, 0.6024], ["Ga", 0.1667, 0.6666, 0.5603], ["Ga", 0.333, 0.0007, 0.5617], ["Ga", 0.1657, 0.1655, 0.5606], ["Ga", 0.3344, 0.4997, 0.5602], ["Ga", 0.5003, 0.8347, 0.5603], ["Ga", 0.4988, 0.3322, 0.5613], ["Ga", 0.6678, 0.6668, 0.5608], ["Ga", 0.834, 0.0008, 0.5606], ["Ga", 0.6655, 0.1657, 0.5611], ["Ga", 0.8326, 0.5001, 0.5604], ["Ga", 0.9994, 0.8338, 0.5614], ["Ga", 0.9986, 0.3324, 0.56], ["N", 0.0, 0.5, 0.5465], ["N", 0.1667, 0.8333, 0.5465], ["N", 0.0, 0.0, 0.5465], ["N", 0.1667, 0.3333, 0.5465], ["N", 0.3333, 0.6667, 0.5465], ["N", 0.3333, 0.1667, 0.5465], ["N", 0.5, 0.5, 0.5465], ["N", 0.6667, 0.8333, 0.5465], ["N", 0.5, 0.0, 0.5465], ["N", 0.6667, 0.3333, 0.5465], ["N", 0.8333, 0.6667, 0.5465], ["N", 0.8333, 0.1667, 0.5465], ["Ga", 0.0, 0.5, 0.5034], ["Ga", 0.1667, 0.8333, 0.5034], ["Ga", 0.0, 0.0, 0.5034], ["Ga", 0.1667, 0.3333, 0.5034], ["Ga", 0.3333, 0.6667, 0.5034], ["Ga", 0.3333, 0.1667, 0.5034], ["Ga", 0.5, 0.5, 0.5034], ["Ga", 0.6667, 0.8333, 0.5034], ["Ga", 0.5, 0.0, 0.5034], ["Ga", 0.6667, 0.3333, 0.5034], ["Ga", 0.8333, 0.6667, 0.5034], ["Ga", 0.8333, 0.1667, 0.5034], ["N", 0.1667, 0.6667, 0.4893], ["N", 0.3333, 1.0, 0.4893], ["N", 0.1667, 0.1667, 0.4893], ["N", 0.3333, 0.5, 0.4893], ["N", 0.5, 0.8333, 0.4893], ["N", 0.5, 0.3333, 0.4893], ["N", 0.6667, 0.6667, 0.4893], ["N", 0.8333, 1.0, 0.4893], ["N", 0.6667, 0.1667, 0.4893], ["N", 0.8333, 0.5, 0.4893], ["N", 0.0, 0.8333, 0.4893], ["N", 1.0, 0.3333, 0.4893], ["Ga", 0.1667, 0.6667, 0.4463], ["Ga", 0.3333, 1.0, 0.4463], ["Ga", 0.1667, 0.1667, 0.4463], ["Ga", 0.3333, 0.5, 0.4463], ["Ga", 0.5, 0.8333, 0.4463], ["Ga", 0.5, 0.3333, 0.4463], ["Ga", 0.6667, 0.6667, 0.4463], ["Ga", 0.8333, 1.0, 0.4463], ["Ga", 0.6667, 0.1667, 0.4463], ["Ga", 0.8333, 0.5, 0.4463], ["Ga", 0.0, 0.8333, 0.4463], ["Ga", 1.0, 0.3333, 0.4463], ["N", 0.0, 0.5, 0.4322], ["N", 0.1667, 0.8333, 0.4322], ["N", 0.0, 0.0, 0.4322], ["N", 0.1667, 0.3333, 0.4322], ["N", 0.3333, 0.6667, 0.4322], ["N", 0.3333, 0.1667, 0.4322], ["N", 0.5, 0.5, 0.4322], ["N", 0.6667, 0.8333, 0.4322], ["N", 0.5, 0.0, 0.4322], ["N", 0.6667, 0.3333, 0.4322], ["N", 0.8333, 0.6667, 0.4322], ["N", 0.8333, 0.1667, 0.4322], ["Ga", 0.0, 0.5, 0.3891], ["Ga", 0.1667, 0.8333, 0.3891], ["Ga", 0.0, 0.0, 0.3891], ["Ga", 0.1667, 0.3333, 0.3891], ["Ga", 0.3333, 0.6667, 0.3891], ["Ga", 0.3333, 0.1667, 0.3891], ["Ga", 0.5, 0.5, 0.3891], ["Ga", 0.6667, 0.8333, 0.3891], ["Ga", 0.5, 0.0, 0.3891], ["Ga", 0.6667, 0.3333, 0.3891], ["Ga", 0.8333, 0.6667, 0.3891], ["Ga", 0.8333, 0.1667, 0.3891], ["N", 0.1667, 0.6667, 0.375], ["N", 0.3333, 1.0, 0.375], ["N", 0.1667, 0.1667, 0.375], ["N", 0.3333, 0.5, 0.375], ["N", 0.5, 0.8333, 0.375], ["N", 0.5, 0.3333, 0.375], ["N", 0.6667, 0.6667, 0.375], ["N", 0.8333, 1.0, 0.375], ["N", 0.6667, 0.1667, 0.375], ["N", 0.8333, 0.5, 0.375], ["N", 0.0, 0.8333, 0.375], ["N", 1.0, 0.3333, 0.375], ["H", 0.3333, 1.0, 0.3525], ["H", 0.1667, 0.1667, 0.3525], ["H", 0.3333, 0.5, 0.3525], ["H", 0.5, 0.8333, 0.3525], ["H", 0.6667, 0.6667, 0.3525], ["H", 0.6667, 0.1667, 0.3525], ["H", 0.8333, 0.5, 0.3525], ["H", 0.0, 0.8333, 0.3525], ["H", 1.0, 0.3333, 0.3525], ["Ga", 0.0012, 0.5005, 0.0011], ["Ga", 0.1672, 0.8398, 0.998], ["Ga", 0.0056, 0.0045, 0.0004], ["Ga", 0.1693, 0.3351, 0.9995], ["Ga", 0.3331, 0.6681, 0.9975], ["Ga", 0.3426, 0.1691, 0.9987], ["Ga", 0.5071, 0.5023, 0.9986], ["Ga", 0.6684, 0.8348, 0.002], ["Ga", 0.5021, 0.9973, 0.0011], ["Ga", 0.6692, 0.333, 0.0004], ["Ga", 0.8361, 0.6676, 0.0007], ["Ga", 0.8352, 0.1683, 0.0022], ["N", 0.1687, 0.6722, 0.0125], ["N", 0.3348, 0.9991, 0.0138], ["N", 0.177, 0.1725, 0.0137], ["N", 0.3375, 0.503, 0.0122], ["N", 0.4986, 0.8295, 0.0144], ["N", 0.5043, 0.3356, 0.0138], ["N", 0.6708, 0.6692, 0.0147], ["N", 0.8354, 0.0009, 0.0146], ["N", 0.6671, 0.165, 0.0152], ["N", 0.8344, 0.5004, 0.0143], ["N", 0.0025, 0.8361, 0.0142], ["N", 0.0043, 0.3353, 0.0155], ["Ga", 0.1676, 0.6683, 0.0562], ["Ga", 0.3329, 0.9997, 0.0567], ["Ga", 0.1688, 0.1682, 0.0567], ["Ga", 0.334, 0.5006, 0.056], ["Ga", 0.4991, 0.8324, 0.0572], ["Ga", 0.5002, 0.3335, 0.0567], ["Ga", 0.6671, 0.6666, 0.0572], ["Ga", 0.8338, 0.0, 0.0574], ["Ga", 0.6666, 0.1664, 0.0576], ["Ga", 0.8332, 0.4999, 0.0572], ["Ga", 0.0006, 0.8338, 0.0569], ["Ga", 0.001, 0.3337, 0.0576], ["N", 0.0, 0.5, 0.0713], ["N", 0.1667, 0.8333, 0.0713], ["N", 0.0, 0.0, 0.0713], ["N", 0.1667, 0.3333, 0.0713], ["N", 0.3333, 0.6667, 0.0713], ["N", 0.3333, 0.1667, 0.0713], ["N", 0.5, 0.5, 0.0713], ["N", 0.6667, 0.8333, 0.0713], ["N", 0.5, 0.0, 0.0713], ["N", 0.6667, 0.3333, 0.0713], ["N", 0.8333, 0.6667, 0.0713], ["N", 0.8333, 0.1667, 0.0713], ["Ga", 0.0, 0.5, 0.1144], ["Ga", 0.1667, 0.8333, 0.1144], ["Ga", 0.0, 0.0, 0.1144], ["Ga", 0.1667, 0.3333, 0.1144], ["Ga", 0.3333, 0.6667, 0.1144], ["Ga", 0.3333, 0.1667, 0.1144], ["Ga", 0.5, 0.5, 0.1144], ["Ga", 0.6667, 0.8333, 0.1144], ["Ga", 0.5, 0.0, 0.1144], ["Ga", 0.6667, 0.3333, 0.1144], ["Ga", 0.8333, 0.6667, 0.1144], ["Ga", 0.8333, 0.1667, 0.1144], ["N", 0.1667, 0.6667, 0.1285], ["N", 0.3333, 1.0, 0.1285], ["N", 0.1667, 0.1667, 0.1285], ["N", 0.3333, 0.5, 0.1285], ["N", 0.5, 0.8333, 0.1285], ["N", 0.5, 0.3333, 0.1285], ["N", 0.6667, 0.6667, 0.1285], ["N", 0.8333, 1.0, 0.1285], ["N", 0.6667, 0.1667, 0.1285], ["N", 0.8333, 0.5, 0.1285], ["N", 0.0, 0.8333, 0.1285], ["N", 1.0, 0.3333, 0.1285], ["Ga", 0.1667, 0.6667, 0.1716], ["Ga", 0.3333, 1.0, 0.1716], ["Ga", 0.1667, 0.1667, 0.1716], ["Ga", 0.3333, 0.5, 0.1716], ["Ga", 0.5, 0.8333, 0.1716], ["Ga", 0.5, 0.3333, 0.1716], ["Ga", 0.6667, 0.6667, 0.1716], ["Ga", 0.8333, 1.0, 0.1716], ["Ga", 0.6667, 0.1667, 0.1716], ["Ga", 0.8333, 0.5, 0.1716], ["Ga", 0.0, 0.8333, 0.1716], ["Ga", 1.0, 0.3333, 0.1716], ["N", 0.0, 0.5, 0.1857], ["N", 0.1667, 0.8333, 0.1857], ["N", 0.0, 0.0, 0.1857], ["N", 0.1667, 0.3333, 0.1857], ["N", 0.3333, 0.6667, 0.1857], ["N", 0.3333, 0.1667, 0.1857], ["N", 0.5, 0.5, 0.1857], ["N", 0.6667, 0.8333, 0.1857], ["N", 0.5, 0.0, 0.1857], ["N", 0.6667, 0.3333, 0.1857], ["N", 0.8333, 0.6667, 0.1857], ["N", 0.8333, 0.1667, 0.1857], ["Ga", 0.0, 0.5, 0.2288], ["Ga", 0.1667, 0.8333, 0.2288], ["Ga", 0.0, 0.0, 0.2288], ["Ga", 0.1667, 0.3333, 0.2288], ["Ga", 0.3333, 0.6667, 0.2288], ["Ga", 0.3333, 0.1667, 0.2288], ["Ga", 0.5, 0.5, 0.2288], ["Ga", 0.6667, 0.8333, 0.2288], ["Ga", 0.5, 0.0, 0.2288], ["Ga", 0.6667, 0.3333, 0.2288], ["Ga", 0.8333, 0.6667, 0.2288], ["Ga", 0.8333, 0.1667, 0.2288], ["N", 0.1667, 0.6667, 0.2428], ["N", 0.3333, 1.0, 0.2428], ["N", 0.1667, 0.1667, 0.2428], ["N", 0.3333, 0.5, 0.2428], ["N", 0.5, 0.8333, 0.2428], ["N", 0.5, 0.3333, 0.2428], ["N", 0.6667, 0.6667, 0.2428], ["N", 0.8333, 1.0, 0.2428], ["N", 0.6667, 0.1667, 0.2428], ["N", 0.8333, 0.5, 0.2428], ["N", 0.0, 0.8333, 0.2428], ["N", 1.0, 0.3333, 0.2428], ["H", 0.3333, 1.0, 0.2653], ["H", 0.1667, 0.1667, 0.2653], ["H", 0.3333, 0.5, 0.2653], ["H", 0.5, 0.8333, 0.2653], ["H", 0.6667, 0.6667, 0.2653], ["H", 0.6667, 0.1667, 0.2653], ["H", 0.8333, 0.5, 0.2653], ["H", 0.0, 0.8333, 0.2653], ["H", 1.0, 0.3333, 0.2653], ["Al", 0.998, 0.1686, 0.9465], ["Al", 0.1279, 0.4594, 0.8287], ["O", 0.158, 0.3468, 0.7537], ["O", 0.3019, 0.1668, 0.7509], ["O", 0.0841, 0.0311, 0.8527], ["O", 0.0137, 0.3796, 0.7991], ["O", 0.2842, 0.9409, 0.8642], ["O", 0.3931, 0.322, 0.7024], ["O", 0.645, 0.8208, 0.9606], ["O", 0.5711, 0.9328, 0.9087], ["Al", 0.0197, 0.8752, 0.8279], ["Al", 0.5477, 0.1432, 0.9405], ["O", 0.6198, 0.8207, 0.8115], ["Al", 0.8402, 0.3221, 0.9425], ["O", 0.3954, 0.5757, 0.8537], ["O", 0.5902, 0.0308, 0.8583], ["Al", 0.4993, 0.8239, 0.9409], ["O", 0.3257, 0.6723, 0.9558], ["O", 0.6818, 0.3404, 0.6582], ["O", 0.5112, 0.9823, 0.9605], ["O", 0.9877, 0.4765, 0.6566], ["Al", 0.7465, 0.8114, 0.7891], ["O", 0.8443, 0.6802, 0.96], ["O", 0.8118, 0.1207, 0.8085], ["O", 0.1716, 0.6338, 0.7577], ["O", 0.9866, 0.6957, 0.7204], ["O", 0.272, 0.5372, 0.804], ["Al", 0.8422, 0.326, 0.6766], ["O", 0.4808, 0.1308, 0.7176], ["O", 0.1516, 0.0284, 0.9059], ["O", 0.145, 0.3384, 0.9581], ["Al", 0.5185, 0.6754, 0.6718], ["O", 0.9824, 0.3354, 0.7006], ["O", 0.1725, 0.97, 0.7069], ["O", 0.3963, 0.8114, 0.8143], ["O", 0.8091, 0.1557, 0.6594], ["O", 0.3227, 0.9355, 0.7623], ["Al", 0.2598, 0.0266, 0.9352], ["O", 0.7006, 0.8633, 0.7548], ["O", 0.1459, 0.3355, 0.8516], ["Hf", 0.972, 0.1317, 0.8346], ["Al", 0.3745, 0.6268, 0.889], ["O", 0.9774, 0.3652, 0.9164], ["O", 0.8894, 0.1548, 0.7495], ["O", 0.1479, 0.7829, 0.6575], ["O", 0.8418, 0.8922, 0.7066], ["Al", 0.9862, 0.7696, 0.9354], ["O", 0.1546, 0.6314, 0.6945], ["O", 0.8572, 0.1849, 0.9617], ["Al", 0.4479, 0.669, 0.8189], ["O", 0.6875, 0.5708, 0.7127], ["O", 0.3624, 0.6724, 0.6569], ["O", 0.3316, 0.7599, 0.8844], ["Al", 0.511, 0.0126, 0.6976], ["O", 0.9033, 0.2403, 0.8627], ["O", 0.6722, 0.0163, 0.7058], ["Hf", 0.6725, 0.6848, 0.9366], ["O", 0.9071, 0.9122, 0.8069], ["Al", 0.3248, 0.1415, 0.7128], ["Al", 0.2743, 0.2871, 0.7718], ["Al", 0.4222, 0.4827, 0.7188], ["O", 0.3614, 0.2501, 0.8622], ["O", 0.7036, 0.2058, 0.9157], ["Al", 0.2432, 0.291, 0.6794], ["O", 0.8737, 0.8123, 0.9134], ["O", 0.4573, 0.0684, 0.8074], ["O", 0.1479, 0.8732, 0.9567], ["Al", 0.996, 0.6348, 0.6809], ["Hf", 0.5952, 0.9963, 0.8157], ["O", 0.4261, 0.303, 0.7963], ["Al", 0.8568, 0.2506, 0.7789], ["Hf", 0.8136, 0.5162, 0.741], ["O", 0.6818, 0.302, 0.9609], ["O", 0.549, 0.5369, 0.6586], ["O", 0.1597, 0.3545, 0.6545], ["O", 0.5199, 0.5501, 0.8115], ["O", 0.5535, 0.5227, 0.9598], ["Al", 0.2983, 0.7816, 0.6732], ["Al", 0.026, 0.9834, 0.6948], ["O", 0.8701, 0.3934, 0.7584], ["Al", 0.3045, 0.895, 0.8009], ["Al", 0.9629, 0.969, 0.8918], ["Al", 0.7157, 0.0222, 0.744], ["O", 0.8515, 0.6385, 0.66], ["O", 0.0535, 0.6941, 0.9115], ["Al", 0.7877, 0.9854, 0.6775], ["O", 0.4528, 0.961, 0.66], ["O", 0.7239, 0.6566, 0.7669], ["Al", 0.057, 0.3852, 0.8821], ["O", 0.8426, 0.9812, 0.8643], ["O", 0.0235, 0.04, 0.9616], ["Hf", 0.3469, 0.3682, 0.8333], ["O", 0.9357, 0.0985, 0.9113], ["O", 0.1752, 0.2353, 0.8058], ["O", 0.6255, 0.3787, 0.7616], ["O", 0.1369, 0.849, 0.8079], ["Al", 0.2478, 0.0768, 0.8714], ["O", 0.383, 0.1544, 0.9592], ["O", 0.4202, 0.4617, 0.7564], ["O", 0.2736, 0.1706, 0.6585], ["Al", 0.4373, 0.946, 0.8847], ["Al", 0.7054, 0.7372, 0.7281], ["Hf", 0.7572, 0.0874, 0.8903], ["Al", 0.1348, 0.4675, 0.6813], ["Al", 0.1422, 0.4859, 0.9396], ["O", 0.976, 0.755, 0.8561], ["Al", 0.5569, 0.4797, 0.78], ["O", 0.4081, 0.0493, 0.913], ["O", 0.0989, 0.1653, 0.7044], ["O", 0.9521, 0.9952, 0.6594], ["Hf", 0.4757, 0.1649, 0.7681], ["Hf", 0.196, 0.7873, 0.7336], ["O", 0.3702, 0.8494, 0.7084], ["Al", 0.696, 0.4978, 0.6778], ["O", 0.8222, 0.4509, 0.6996], ["O", 0.5166, 0.6806, 0.9133], ["O", 0.6548, 0.8373, 0.6575], ["O", 0.0812, 0.5321, 0.8573], ["Al", 0.0333, 0.252, 0.7266], ["O", 0.6451, 0.1019, 0.7682], ["O", 0.532, 0.6701, 0.7101], ["O", 0.2714, 0.4558, 0.6998], ["Al", 0.1546, 0.4844, 0.773], ["O", 0.9967, 0.485, 0.9608], ["O", 0.2196, 0.4911, 0.9041], ["Hf", 0.124, 0.727, 0.8723]]}, "definitions": "The barrier for holes is the channel's valence edge less the insulator's, and that for electrons is the insulator's conduction edge less the channel's. By our own rule, the glass's valence edge passes over one filled level for every 20 anions, which in oxides usually puts it 0.2 to 0.7 eV under the highest, and with nitrogen can put it further. Its conduction edge passes over up to as many empty levels that are spread over fewer than ten atoms.", "run_times": ["r²SCAN and HSE06 on the channel's crystal (4 atoms): 11 s on 16 vCPUs (Intel Xeon).", "melt, quench and vibrations of the glass with PET-MAD, 6 runs (117 atoms): 940 to 1,363 s each on 4 vCPUs (Intel Xeon).", "r²SCAN relaxation of the glass in the DFT code, 6 runs (117 atoms): 84 to 136 s each on 16 vCPUs (AMD EPYC).", "levels of the glass in the DFT code, once with HSE06 and twice with dielectric-dependent PBE0, 6 runs (117 atoms): 218 to 411 s each on 16 vCPUs (AMD EPYC).", "melt and quench of the insulator on the channel with PET-MAD, 10 runs (294 atoms): 1,161 to 2,501 s each on 16 vCPUs (AMD EPYC).", "r²SCAN relaxation of the stack in the DFT code, 10 runs (384 atoms): 288 to 586 s each on 16 vCPUs (AMD EPYC, Intel Xeon)."]}